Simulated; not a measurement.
{"formula": "La2Fe2In", "space_group": "Immm", "property": "relaxed structure and formation energy", "method": {"name": "r²SCAN", "program": "dft", "known_error": "On magnetic metals in our tests, it missed measured formation enthalpies by 0.08 eV per atom and volumes by 2% on average. Its competing phases and elements may have used any of our builds. Put on one zero, their energies agreed within 0.13 meV per atom in nine of ten, but about one magnetic run in fifty ended in another state."}, "notes": ["The hull is built from a list of measured and predicted phases of these elements, in the same method. Most of those were relaxed by a learned potential and then loosely by DFT, which in a few left the potential's cell as it was.", "In our tests the cohesive energies of 22 transition metals missed by 0.4 eV per atom on average, and a compound carries its elements' errors in proportion.", "The states at the Fermi level are averaged over about 0.1 eV.", "The formation energy is relative to double hcp La, ferromagnetic bcc Fe and tetragonal In.", "r²SCAN puts the magnetic metals Cr, Fe and Co too low in energy beside many of their compounds, so one that has been made can seem unstable, most of all where that element is among its competing phases. In our tests, the formation energies of CoSb, Co₂P, Zr₂Co, HfCo₂, FeGe, FeSi and Cr₃Si lay about 0.1 to 0.2 eV per atom above measured ones, but those of Pt's alloys with Cr or Fe (CrPt₃, FePt, FePt₃ and Fe₃Pt) lay about as far below.", "r²SCAN can give a metal moments that are too large, or that the real one lacks, and can choose the wrong order."], "caution": "Some of these results are doubtful; see the notes after them.", "values": {"formation_energy_eV_per_atom": -0.03, "energy_above_hull_meV_per_atom": 267, "cohesive_energy_eV_per_atom": 3.95, "band_gap_eV": 0.0, "states_at_fermi_level_per_eV_per_atom": 0.77, "unenhanced_sommerfeld_coefficient_mJ_per_K2_per_mol_of_atoms": 1.82, "density_g_per_cm3": 6.91, "volume_Å3_per_atom": 24.22, "magnetic_order": "antiferromagnetic", "kind_of_order_is_decided_in_this_method": true, "net_moment_μB_per_formula_unit": 0.0, "dimensions_of_bonding": 3, "is_polar": false, "nearest_neighbours_Å": {"Fe–Fe": 2.5, "Fe–In": 2.77, "La–Fe": 3.18}, "neighbours": {"La": "6 Fe (4 at 3.18 and 2 at 3.26 Å), 4 In (2 at 3.43 and 2 at 3.60 Å) and 5 La (1 at 3.75 and 4 at 3.77 Å)", "Fe": "1 Fe at 2.50 Å, 2 In at 2.77 Å and 6 La (4 at 3.18 and 2 at 3.26 Å)", "In": "4 Fe at 2.77 Å and 8 La (4 at 3.43 and 4 at 3.60 Å) [icosahedron]"}, "lowest_mixture_of_other_formulas": [{"formula": "La5In3", "space_group": "I4/mcm", "share_of_atoms": 0.4, "formation_energy_eV_per_atom": -0.547, "structure_is_by_analogy": true}, {"formula": "Fe", "share_of_atoms": 0.4}, {"formula": "La3In", "space_group": "P6_3/mmc", "share_of_atoms": 0.2, "formation_energy_eV_per_atom": -0.392, "structure_is_by_analogy": true}], "energy_above_that_mixture_meV_per_atom": 267}, "structure": {"cell": {"a": 4.487, "b": 5.752, "c": 9.386}, "sites": [["La", "4i", 0, 0, 0.3004], ["Fe", "4g", 0, 0.2829, 0], ["In", "2b", 0, 0.5, 0.5]], "relaxed_in": "r²SCAN", "before_relaxation": {"source": "a guess, made by putting other elements into a known structure and scaling its cell", "space_group": "Immm", "cell": {"a": 4.568, "b": 5.364, "c": 9.357}, "sites": [["La", "4i", 0, 0, 0.3066], ["Fe", "4g", 0, 0.2639, 0], ["In", "2b", 0, 0.5, 0.5]]}}, "notes_on_the_results": {"notes": ["DFT reaches this structure both by itself and after a learned potential has taken the relaxation's first steps. No distortion of lower symmetry was looked for, except any that an order of spins or orbitals brings, so the crystal may be unstable against one.", "Another structure of this formula, one built by analogy with a form of La₂Ni₂In, in space group Pbam, lies 23 meV per atom below the crystal. That structure has a formation energy of −0.053 eV per atom and 24.4 Å³ per atom, and is listed with 20 atoms in its primitive cell. On its own mesh of k-points, that structure's gap is zero in r²SCAN.", "The La₃In in the mixture lies 6 meV per atom below a measured form, which is in space group Pm-3m (COD 1538828).", "In its magnetic order, a distortion strains the crystal by up to 0.6%, which is averaged out in the structure that is given."]}, "run_times": {"relaxation_and_ground_state": ["The learned potential PET-OMat, first guess at the structure, which DFT may not use (5 atoms): 7 s on 4 vCPUs (AMD EPYC).", "r²SCAN single point, 9 runs (5 atoms): from 8 s (75 k-points, spin-polarised) to 44 s (864 k-points, spin-polarised) on 4 vCPUs (AMD EPYC), summing to 2.7 min.", "r²SCAN single point, 12 runs (spin-polarised): from 8 s (10 atoms, 216 k-points, light settings) to 41 s (20 atoms, 256 k-points, light settings) on 16 vCPUs (AMD EPYC), summing to 3.2 min.", "r²SCAN relaxation, 3 runs (spin-polarised): from 8 s (5 atoms, 320 k-points, 2 steps) to 32 s (10 atoms, 175 k-points, 7 steps) on 16 vCPUs (AMD EPYC), summing to 69 s.", "r²SCAN relaxation, 2 runs (5 atoms, spin-polarised): 15 s (135 k-points, 5 steps) and 18 s (128 k-points, 6 steps) on 4 vCPUs (AMD EPYC).", "r²SCAN single point with band energies (10 atoms, 432 k-points, bands at 266 k-points, spin-polarised): 47 s on 16 vCPUs (AMD EPYC).", "Together these used 96 vCPU-minutes."]}}